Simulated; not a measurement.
{"formula": "Tl3AgCr4O14", "space_group": "C2/c", "property": "relaxed structure and formation energy", "method": {"name": "r²SCAN", "program": "our DFT code", "known_error": "On oxides and halides in our tests, it missed measured formation enthalpies by 0.07 eV per atom and volumes by 1% on average. Its competing phases and elements may have used any of our builds. Put on one zero, their energies agreed within 0.13 meV per atom in nine of ten, but about one magnetic run in fifty ended in another state."}, "notes": ["The values with spin–orbit coupling rest on a further run, with no atom moved. All the others leave it out. In our tests on six compounds, our DFT code and VASP differed by 0.01 eV per atom on average in the coupling's effect on the formation energy.", "The hull is built from a list of measured and predicted phases of these elements, in the same method. Most of those were relaxed by a learned potential and then loosely by DFT, which in a few left the potential's cell as it was.", "In our tests the cohesive energies of 22 transition metals missed by 0.4 eV per atom on average, and a compound carries its elements' errors in proportion.", "Without spin–orbit coupling, which lowers free atoms of Tl, Pb, Bi and Po, the cohesive energy is too high.", "A label such as Tl1 counts that element's sites, in the structure's order.", "Our list of phases has no other structure of this formula, so none was compared.", "The gap in r²SCAN is typically 20 to 30% too narrow, by our tests."], "values": {"formation_energy_eV_per_atom": -1.573, "energy_above_hull_meV_per_atom": 0, "cohesive_energy_eV_per_atom": 4.43, "band_gap_eV": 1.9, "gap_is_direct": true, "least_direct_gap_eV": 1.9, "density_g_per_cm3": 5.52, "volume_Å3_per_atom": 15.76, "magnetic_order": "none", "formation_energy_with_spin_orbit_eV_per_atom": -1.546, "band_gap_with_spin_orbit_eV": 1.86, "least_direct_gap_with_spin_orbit_eV": 1.86, "dimensions_of_bonding": 3, "is_polar": false, "nearest_neighbours_Å": {"Cr–O": 1.6, "Ag–O": 2.25, "Tl–O": 2.66}, "neighbours": {"Tl1 and Tl2": "8 O at 2.66 to 3.15 Å [more O from 3.32 Å]", "Ag": "6 O (2 at 2.25, 2 at 2.44 and 2 at 2.46 Å) [AgO₆ octahedron, angles 77 to 99°]", "Cr1 and Cr2": "4 O at 1.60 to 1.78 Å [CrO₄ tetrahedron, uneven bonds]", "O1 and O2": "1 Cr at 1.63 Å, 1 Ag at 2.25 to 2.44 Å (Cr–O–Ag 127°) and 2 Tl at 2.75 to 3.00 Å", "O3": "1 Cr at 1.60 Å and 1 Tl at 2.66 Å (Cr–O–Tl 171°)", "O4": "2 Cr at 1.76 and 1.78 Å (139° apart) and 2 Tl at 2.97 and 3.10 Å", "O5": "1 Cr at 1.60 Å and 2 Tl at 2.80 and 3.15 Å", "O6": "1 Cr at 1.61 Å and 3 Tl (1 at 2.82, 1 at 3.08 and 1 at 3.09 Å)", "O7": "1 Cr at 1.62 Å and 1 Ag at 2.46 Å (Cr–O–Ag 136°)"}, "shortest_distances_of_other_pairs_Å": {"Cr–Cr": 3.31, "Ag–Cr": 3.48, "Tl–Cr": 3.6, "Tl–Ag": 3.81}, "lowest_mixture_of_other_formulas": [{"formula": "Tl2Cr2O7", "space_group": "P-1", "share_of_atoms": 0.75, "formation_energy_eV_per_atom": -1.629, "structure_is_from": "the Materials Project"}, {"formula": "Ag2Cr2O7", "space_group": "P-1", "share_of_atoms": 0.25, "formation_energy_eV_per_atom": -1.38, "structure_is_from": "the Materials Project"}], "energy_above_that_mixture_meV_per_atom": -6}, "structure": {"cell": {"a": 10.281, "b": 10.426, "c": 13.505, "beta": 106.71}, "sites": [["Tl", "4e", 0, 0.0362, 0.25], ["Tl", "8f", 0.0674, 0.3167, 0.0041], ["Ag", "4e", 0, 0.4398, 0.25], ["Cr", "8f", 0.201, 0.0708, 0.5471], ["Cr", "8f", 0.206, 0.26, 0.7453], ["O", "8f", 0.1297, 0.2561, 0.2183], ["O", "8f", 0.1333, 0.437, 0.414], ["O", "8f", 0.1406, 0.0718, 0.0368], ["O", "8f", 0.142, 0.1561, 0.6395], ["O", "8f", 0.1506, 0.1435, 0.4383], ["O", "8f", 0.1491, 0.2134, 0.8386], ["O", "8f", 0.1615, 0.4064, 0.7128]], "relaxed_in": "r²SCAN", "before_relaxation": {"source": "a calculated one from the Materials Project", "space_group": "C2/c", "cell": {"a": 10.656, "b": 10.72, "c": 13.802, "beta": 107.13}, "sites": [["Tl", "4e", 0, 0.0321, 0.25], ["Tl", "8f", 0.0652, 0.313, 0.0023], ["Ag", "4e", 0, 0.4446, 0.25], ["Cr", "8f", 0.2025, 0.071, 0.547], ["Cr", "8f", 0.2082, 0.259, 0.7436], ["O", "8f", 0.1304, 0.2547, 0.2197], ["O", "8f", 0.1343, 0.4365, 0.4162], ["O", "8f", 0.1433, 0.07, 0.0365], ["O", "8f", 0.1459, 0.1541, 0.6396], ["O", "8f", 0.149, 0.1426, 0.4387], ["O", "8f", 0.1527, 0.2139, 0.8365], ["O", "8f", 0.1614, 0.4026, 0.7096]]}}, "notes_on_the_results": {"notes": ["DFT reaches this structure both by itself and after a learned potential has taken the relaxation's first steps. No distortion of lower symmetry was looked for, except any that an order of spins or orbitals brings, so the crystal may be unstable against one.", "Through its 8 O, Tl1 shares edges with 4 Tl, 1 Ag and 2 Cr, and corners with 2 Tl and 6 Cr. Through its 8 O, Tl2 shares edges with 4 Tl, 1 Ag and 2 Cr, and corners with 1 Tl, 1 Ag and 5 Cr. Through its 6 O, Ag shares edges with 3 Tl, and corners with 2 Tl and 6 Cr. Through its 4 O, Cr1 shares an edge with 1 Tl, and corners with 5 Tl, 1 Ag and 1 Cr (Cr–O–Cr 139°). Through its 4 O, Cr2 shares edges with 2 Tl, and corners with 3 Tl, 2 Ag and 1 Cr (Cr–O–Cr 139°).", "The formation energy is relative to hcp Tl, fcc Ag, antiferromagnetic bcc Cr and O₂ molecules.", "The relaxed crystal is itself among the listed phases, one from the Materials Project, and the Materials Project or the COD lists a sample in its space group.", "No moments survive from a start with parallel spins.", "The band gap is direct, at the zone-boundary point k = (0.5, 0.5, 0). The valence bands are as high at a point near k = (0, 0.8, 0), to within 0.01 eV. Here k is in the reciprocal axes of the conventional cell."]}, "run_times": {"relaxation_and_ground_state": ["The learned potential PET-OMat, first guess at the structure, which DFT may not use (44 atoms): 10 s on 4 vCPUs (Intel Xeon).", "Our DFT code, r²SCAN single point, 2 runs (44 atoms, 18 k-points, spin-polarised): 21 s each on 16 vCPUs (AMD EPYC).", "Our DFT code, r²SCAN single point (44 atoms, 9 k-points): 17 s on 4 vCPUs (AMD EPYC).", "Our DFT code, r²SCAN relaxation, 4 runs (44 atoms): from 13 s (9 k-points, 5 steps) to 36 s (18 k-points, 10 steps) on 16 vCPUs (AMD EPYC), summing to 86 s.", "Our DFT code, r²SCAN single point with band energies, 3 runs (44 atoms, 18 k-points): from 24 s (bands at 30 k-points) to 29 s (bands at 59 k-points) on 16 vCPUs (AMD EPYC), summing to 80 s.", "Our DFT code, r²SCAN+SOC single point with band energies (44 atoms, 9 k-points, bands at 11 k-points): 33 s on 16 vCPUs (AMD EPYC).", "Together these used 66 vCPU-minutes."]}}